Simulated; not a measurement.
{"formula": "K2CoSe2", "space_group": "Ibam", "property": "effective masses", "method": {"name": "r²SCAN+rVV10 without spin–orbit coupling or phonons, as the bare bands' conductivity masses, averaged over each edge's carriers at 300 K", "program": "The DFT code and BoltzTraP2 26.3.1", "known_error": "We have no test on magnets or on bands as narrow as its electrons' and holes', whose masses depend strongly on the functional, and whose real carriers often hop as small polarons."}, "notes": ["A carrier's mass is the harmonic mean over directions.", "The distance to the next band is the least at one k-point, among the states within 0.1 eV of the edge.", "The moments are held in their order, which a real crystal may have lost at 300 K. Another order, even of nearly the same energy, can halve or double a heavy mass.", "Values are capped at 50 mₑ. A heavier mass is only rough, and the interpolation's noise can make it far too light.", "Coordinates of k are in the reciprocal axes of the conventional cell.", "The remaining notes are on the crystal's structure and ground state.", "Without a U, the gap in r²SCAN+rVV10 of a compound with moments on an open d shell can be several times too narrow.", "r²SCAN+rVV10 can choose the wrong magnetic order, or give one to a crystal that really has none."], "caution": "Some of these results are doubtful; see the notes after them.", "values": {"electron_mass_mₑ": 14, "electron_masses_by_direction_mₑ": {"along c": 5.8, "along a": 46, "along b": 47}, "electron_density_of_states_mass_mₑ": 19, "effective_density_of_conduction_states_at_300_K_per_cm3": 2e+21, "conduction_bottom_at": "near k = (0.17, 0.08, 0.37)", "distance_to_the_next_conduction_band_of_its_spin_eV": 0.01, "hole_mass_mₑ": 3.2, "hole_masses_by_direction_mₑ": {"along c": 1.1, "along a": 16, "along b": "over 50"}, "hole_density_of_states_mass_mₑ": 7.4, "effective_density_of_valence_states_at_300_K_per_cm3": 5.1e+20, "valence_top_at": "zone-boundary point k = (0.5, 0, 0.5)", "distance_to_the_next_valence_band_of_its_spin_eV": 0.03}, "structure": {"cell": {"a": 6.852, "b": 13.048, "c": 6.302}, "sites": [["K", "8j", 0.1692, 0.3551, 0], ["Co", "4a", 0, 0, 0.25], ["Se", "8j", 0.1871, 0.1033, 0]], "relaxed_in": "r²SCAN+rVV10", "starting_structure": "a calculated one from the Materials Project"}, "ground_state": {"method": "r²SCAN+rVV10", "program": "dft", "energy_above_hull_meV_per_atom": 0, "magnetic_order": "antiferromagnetic"}, "notes_on_the_results": {"notes": ["Holes, whose edge lies at the zone-boundary point k = (0.5, 0, 0.5): 1.14 mₑ along c, 16.2 along a and 520 along b, with a harmonic mean of 3.18. Their density-of-states mass, with all bands and valleys, is 7.43 mₑ. At the edge's own wavevector, the next band of its spin lies 0.12 eV lower. Among the states within 0.1 eV of the edge, that vertical distance falls to about 0.03 eV.", "HSE06 puts the conduction bottom near k = (0.25, 0, 0.25), so the electrons' masses may differ from these.", "HSE06 puts the valence top at zone-boundary point k = (0, 0.5, 0.5), so the holes' masses may differ from these.", "The gap of these bands, 1.55 eV, is well under HSE06's, 3.45, but HSE06 can overstate the gaps of such compounds, so either may be the nearer."]}, "run_times": {"this_property": ["r²SCAN+rVV10 single point with band energies, 6 runs (10 atoms, 128 k-points, spin-polarised): from 14 s (bands at 2 k-points) to 71 s (bands at 320 k-points) on 16 vCPUs (AMD EPYC), summing to 4.5 min.", "BoltzTraP2, band interpolation and Boltzmann transport (10 atoms, 12 bands, 512 irreducible k-points): 7 s on 4 vCPUs (Intel Xeon).", "Together these used 72 vCPU-minutes."]}}